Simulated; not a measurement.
{"formula": "K3USi2O8", "space_group": "P-3m1", "property": "effective masses", "method": {"name": "r²SCAN+U without spin–orbit coupling or phonons, as the bare bands' conductivity masses, averaged over each edge's carriers at 300 K", "program": "The DFT code and BoltzTraP2 26.3.1"}, "notes": ["A carrier's mass is the harmonic mean over directions.", "The distance to the next band is the least at one k-point, among the states within 0.1 eV of the edge.", "A density-of-states mass is that of one band with both spins which would hold as many carriers.", "The moments are held in their order, which a real crystal may have lost at 300 K. Another order, even of nearly the same energy, can halve or double a heavy mass.", "Values are capped at 50 mₑ. A heavier mass is only rough, and the interpolation's noise can make it far too light.", "These masses can depend strongly on the U, and with the same U two codes differed by a quarter in one of our tests. Real carriers in such a crystal may hop as small polarons, which are left out.", "In reality an actinide's 5f bands are much changed by spin–orbit coupling and by correlation, which are left out, so the figures for any edge that is made of them are only a rough guide.", "The remaining notes are on the crystal's structure and ground state.", "The ground state's moments on uranium are the spins alone, without the orbital moments that spin–orbit coupling brings. The real moments on uranium, and their order, may be quite different, or they may vanish.", "In our tests on UO₂, CeO₂ and CeF₃, the gap in r²SCAN+U was about 1 to 3 eV too narrow (against the measured gaps in Chen and Kaltsoyannis, J. Phys. Chem. C 126, 11426, 2022; Lukens et al., Chemical Science, 2023; and Itoh et al., Journal of Luminescence, 2009).", "With spin–orbit coupling a gap in r²SCAN+U is usually too narrow, so it needn't be nearer the real one than the gap without.", "r²SCAN+U can choose the wrong magnetic order, or give one to a crystal that really has none."], "caution": "Some of these results are doubtful; see the notes after them.", "structure": {"cell": {"a": 5.652, "c": 8.05}, "sites": [["K", "1a", 0, 0, 0], ["K", "2d", "1/3", "2/3", 0.2384], ["U", "1b", 0, 0, 0.5], ["Si", "2d", "1/3", "2/3", 0.7348], ["O", "2d", "1/3", "2/3", 0.9297], ["O", "6i", 0.1768, 0.8232, 0.6574]], "relaxed_in": "r²SCAN+U (U = 1 eV on uranium)", "starting_structure": "a calculated one from the Alexandria database"}, "values": {"electron_mass_mₑ": 5.1, "electron_masses_by_direction_mₑ": {"in the ab plane": 3.4, "along c": "over 50"}, "electron_density_of_states_mass_mₑ": 7.2, "effective_density_of_conduction_states_at_300_K_per_cm3": 4.9e+20, "conduction_bottom_at": "L", "distance_to_the_next_conduction_band_of_its_spin_eV": 0.03, "distance_to_the_conduction_bottom_of_the_other_spin_eV": 0.16, "hole_mass_mₑ": "over 50", "hole_masses_by_direction_mₑ": {"in the ab plane": "over 50", "along c": "over 50"}, "hole_density_of_states_mass_mₑ": 29, "effective_density_of_valence_states_at_300_K_per_cm3": 4e+21, "valence_top_at": "K", "distance_to_the_next_valence_band_of_its_spin_eV": 0.0, "distance_to_the_valence_top_of_the_other_spin_eV": 0.03}, "ground_state": {"method": "r²SCAN+U", "program": "dft", "energy_above_hull_meV_per_atom": 48, "magnetic_order": "ferromagnetic", "kind_of_order_is_decided_in_this_method": false}, "notes_on_the_results": {"notes": ["Electrons, whose edge lies at L: 3.44 mₑ in the ab plane and 130 along c, with a harmonic mean of 5.09. Their density-of-states mass, that of one band with both spins which would hold as many carriers as all their valleys do, is 7.21 mₑ. At the edge's own wavevector, the next band of its spin lies 0.11 eV higher. Among the states within 0.1 eV of the edge, that vertical distance falls to about 0.03 eV. The other spin's edge lies about 0.16 eV higher.", "The valence band comes within 0.02 eV of its top at L too.", "Holes, whose edge lies at K: 62 mₑ in the ab plane and 220 along c, with a harmonic mean of 82. Their band comes within 0.02 eV of that edge at L, where the gap counts as direct. Their density-of-states mass, that of one band with both spins which would hold as many carriers as all their valleys do, is 29.5 mₑ. At the edge's own wavevector, the next band of its spin lies 0.16 eV lower. Among the states within 0.1 eV of the edge, that vertical distance falls to zero. The other spin's edge lies about 0.03 eV lower.", "HSE06 puts the valence top at Γ, so the holes' masses may differ from these.", "The remaining notes are on the crystal's structure and ground state.", "The magnetic order is undecided, since the lowest states are too close to rank with confidence.", "The gap depends on the order: in r²SCAN+U and on the same k-points, another state, with opposed spins and no net moment, has a gap that is 0.06 eV wider."], "on_the_method": {"known_error": "We have no test on magnets or on bands as narrow as its electrons' and holes', whose masses depend strongly on the functional and the U, and whose real carriers often hop as small polarons."}}, "run_times": {"this_property": ["r²SCAN+U single point with band energies, 6 runs (14 atoms, 288 k-points, spin-polarised): from 9 s (bands at 1 k-point) to 43 s (bands at 228 k-points) on 16 vCPUs, summing to 2.2 min.", "BoltzTraP2, band interpolation and Boltzmann transport (14 atoms, 17 bands, 283 irreducible k-points): 9 s on 4 vCPUs (AMD EPYC).", "Together these used 36 vCPU-minutes."]}}